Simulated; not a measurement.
{"formula": "Ac2MoSbO8", "space_group": "P-1", "property": "magnetic ground state among collinear orders", "method": {"name": "r²SCAN+U (U = 2.7 eV on Mo)", "program": "dft", "known_error": "On oxides and halides with a U in our tests, it told rightly whether a magnet has a net moment or is an antiferromagnet in 158 of 184, missed measured ordered moments by 0.3 μB on average, and gave an order to 10 of 11 that really have none."}, "notes": ["The moments are spins alone, and a site's is that within a sphere whose radius is about 0.4 of its atom's shortest bond. That holds only a third to three quarters of a 4d or 5d ion's spin.", "A label such as O3 counts that element's sites, in the structure's order.", "The values with spin–orbit coupling rest on a further run, with no atom moved and the spins started along c. All the others leave it out.", "The gap in r²SCAN+U may be too narrow, but a U on Mo or W can also open a gap in a crystal that is really a metal.", "A U can give moments to a compound with one d electron that really has none, as it does the metal SrVO₃, and VO₂, whose ions really pair."], "caution": "Some of these results are doubtful; see the notes after them.", "structure": {"cell": {"a": 5.645, "b": 6.179, "c": 6.199, "alpha": 77.38, "beta": 76.85, "gamma": 68.01}, "sites": [["Ac", "2i", 0.3873, 0.3442, 0.8006], ["Mo", "1a", 0, 0, 0], ["Sb", "1b", 0, 0, 0.5], ["O", "2i", 0.1868, 0.0846, 0.6916], ["O", "2i", 0.2092, 0.0729, 0.1858], ["O", "2i", 0.2306, 0.6869, 0.0181], ["O", "2i", 0.2541, 0.6832, 0.5164]], "relaxed_in": "r²SCAN+U (U = 2.7 eV on Mo)", "starting_structure": "a calculated one from the Alexandria database"}, "values": {"magnetic_order": "antiferromagnetic", "kind_of_order_is_decided_in_this_method": true, "net_moment_μB_per_formula_unit": 0.0, "site_moments_μB": {"Mo": [0.51, -0.51], "O3": [0.04, -0.04]}, "with_spin_orbit": {"sizes_of_spin_moments_μB": {"Mo": 0.51}}, "without_it_on_the_same_k_points": {"sizes_of_spin_moments_μB": {"Mo": 0.51}}, "list_of_orders": [{"order": "the ground state's order (spins opposed in all of the Mo–Mo pairs at 5.65 Å, none at 6.18 Å and all at 6.20 Å)", "energy_meV_per_magnetic_atom": -5.5}, {"order": "spins opposed in none of the Mo–Mo pairs at 5.65 Å, all at 6.18 Å and all at 6.20 Å", "energy_meV_per_magnetic_atom": -5.4}, {"order": "spins opposed in all of the Mo–Mo pairs at 5.65 Å, all at 6.18 Å and all at 6.20 Å", "energy_meV_per_magnetic_atom": -5.3}, {"order": "spins opposed in none of the Mo–Mo pairs at 5.65 Å, none at 6.18 Å and all at 6.20 Å", "energy_meV_per_magnetic_atom": -5.2}, {"order": "parallel spins", "energy_meV_per_magnetic_atom": 0}]}, "ground_state": {"method": "r²SCAN+U", "program": "dft", "energy_above_hull_meV_per_atom": 79}, "notes_on_the_results": {"notes": ["By their coarse meshes of k-points, the list's energies can be several meV off.", "Spins are opposed in all of the Mo–Mo pairs at 5.65 Å and in none at 6.18 Å. The spins form alternating (101) layers, 4.3 Å apart.", "This is the lowest state found from nine collinear starts. The list's distances and energies, per Mo, are from rougher runs with fewer k-points, on the structure relaxed from parallel spins. With the full k-points, and relaxed only where that promised a gain, this state lies 5.5 meV per Mo below parallel spins. Relaxing this order promised next to no gain, so its structure is the one to which the parallel start relaxed. The list leaves out further states, from −0.6 up.", "The electrons with a U may settle in several states, and this is the lowest that a search found in this cell."]}}